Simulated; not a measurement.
{"material": "amorphous Sn₅₃Zn₃₁W₁₆ oxide", "family": "amorphous oxide semiconductors", "design": {"base": "Sn", "second": "W", "second_percent": 16, "third": "Zn", "third_percent": 31, "fourth": null, "fourth_percent": 0}, "nominal_atomic_percent": {"O": 64.91, "Sn": 18.6, "W": 5.61, "Zn": 10.88}, "method": "One cell of this glass, which learned potentials quenched from the melt and DFT then relaxed. One cell's values scatter about the glass's. Springs kept the hot anions from pairing. So fast a quench leaves more disorder than a real glass has, and the composition may really crystallise or unmix. VASP then calculated the cells in r²SCAN+rVV10 at one k-point, without spin. A cell counts as relaxed if no force is over 0.15 eV/Å. A learned potential proposes how the ions follow a strain or a field, and directions in which it slides are pinned. That can leave one cell's modulus a fifth too high. The moduli are Voigt's averages, an upper bound. Neighbours are counted within 1.32 times the cation's usual distance to its three nearest anions, and their means are over the cations. The mean bond length averages each kind of bond's median. The formation energy is from the elements' crystals and molecules, whose runs had their own cutoff and k-meshes, with no correction. The electrons' responses are plain r²SCAN's. The spectrum is of independent electrons on a finer mesh, with the empty bands raised by HSE06's shift. Tauc's line is fitted where α is 30,000 to 200,000 per cm, and no gap is given where it ends well below the cells' lowest transitions. The index is at 633 nm, from ε∞ in a finite field, with that spectrum's dispersion.", "check_against_measurements": {"summary": "Against measurements on dense films and bulk glasses of oxides and oxynitrides, this method's mean error, and its root-mean-square error in a change, were: density 1% low and 5% (45 cases); Young's modulus 18% low and 21% (29 cases); index 1% high and 3% (34 cases); dielectric constant κ 3% low and 37% (76 cases); Tauc gap 13% low and 23% (31 cases, and 1 with no value). Over amorphous materials of all sorts, they were 1% high and 2% for 50 bond lengths, and 1% high and 13% for 53 coordination numbers. No formation energy or thermal conductivity was compared.", "properties": {"density": {"bar": "met", "least_change_taken_as_resolved": "12%"}, "Young's modulus": {"bar": "missed, with an error in a change of 21% (23% among films), against a bar of 11% and 64% for predicting no change", "least_change_taken_as_resolved": "26%"}, "refractive index": {"bar": "missed, with an error in a change of 4.1% among films, against a bar of 3.5% and 19% for predicting no change", "least_change_taken_as_resolved": "7%"}, "dielectric constant κ": {"bar": "missed, with an error in a change of 37% (45% among films), against a bar of 15% and 90% for predicting no change", "least_change_taken_as_resolved": "57%"}, "mean bond length": {"bar": "missed, with an error in a change of 2.7% among films, against a bar of 2% and 22% for predicting no change", "least_change_taken_as_resolved": "4%"}, "mean coordination number": {"bar": "missed, with an error in a change of 13% (15% among films), against a bar of 10% and 69% for predicting no change", "least_change_taken_as_resolved": "17%"}}}, "atoms_in_the_cell": {"O": 64, "Sn": 19, "W": 5, "Zn": 11}, "density_g_per_cm3": 6.415, "youngs_modulus_gpa": 111.831, "mean_coordination": 5.286, "mean_bond_length_angstrom": 2.018, "formation_energy_ev_per_atom": -1.806, "bulk_modulus_gpa": 94.194, "shear_modulus_gpa": 42.942, "failures": [], "structure_from_the_learned_potential": {"cubic_cell_side_angstrom": 10.847, "positions_angstrom": {"O": [[1.28, 0.848, 4.274], [4.116, 1.186, 4.409], [7.224, 6.478, 7.03], [9.821, 5.015, 1.25], [2.329, 10.015, 2.273], [10.006, 0.597, 7.632], [7.729, 4.939, 2.667], [1.929, 3.488, 4.412], [0.75, 4.274, 10.376], [2.139, 0.388, 6.693], [6.379, 1.921, 9.606], [10.359, 2.996, 6.298], [4.329, 1.735, 7.175], [8.211, 7.153, 10.633], [6.509, 9.284, 7.893], [9.563, 2.051, 10.144], [4.961, 9.51, 2.658], [10.241, 2.206, 2.609], [5.437, 1.585, 1.459], [9.02, 8.164, 8.12], [4.011, 8.57, 10.645], [5.855, 3.753, 6.03], [3.702, 3.469, 9.825], [4.463, 4.147, 3.411], [9.512, 10.326, 10.505], [4.484, 10.721, 9.232], [1.633, 1.923, 9.115], [10.21, 9.156, 5.305], [3.764, 8.49, 8.077], [10.448, 10.406, 2.595], [7.65, 4.4, 10.441], [0.534, 0.882, 0.737], [10.374, 6.283, 5.904], [1.86, 8.636, 4.81], [4.258, 6.11, 6.779], [2.187, 6.017, 5.251], [7.626, 2.046, 7.133], [7.315, 9.225, 4.938], [0.382, 7.097, 9.815], [9.124, 7.639, 3.541], [0.707, 5.074, 7.765], [6.532, 9.622, 10.592], [8.26, 2.922, 4.507], [6.631, 7.277, 2.205], [10.307, 7.633, 1.345], [2.277, 4.781, 1.492], [5.719, 7.104, 9.452], [9.109, 0.607, 4.998], [9.192, 5.29, 8.652], [1.963, 7.726, 0.741], [8.082, 2.554, 1.518], [5.931, 4.679, 8.355], [7.917, 10.578, 2.234], [1.259, 9.795, 9.687], [2.513, 1.921, 2.033], [5.349, 4.647, 0.806], [2.849, 5.97, 9.39], [1.384, 7.858, 7.485], [4.562, 8.566, 5.283], [6.033, 6.141, 4.61], [3.979, 6.716, 2.762], [1.054, 6.403, 2.984], [2.355, 3.531, 6.87], [10.307, 4.519, 4.006]], "Sn": [[9.286, 0.889, 1.221], [8.898, 9.72, 3.828], [6.422, 2.966, 0.396], [2.294, 7.947, 9.415], [5.836, 2.693, 7.907], [10.492, 6.801, 7.932], [0.148, 0.667, 9.494], [5.709, 5.521, 2.59], [2.665, 5.173, 3.418], [0.177, 7.482, 4.416], [8.556, 6.749, 1.744], [9.61, 4.037, 10.247], [2.839, 1.992, 5.694], [2.089, 4.085, 8.804], [7.379, 6.042, 9.159], [0.789, 4.55, 5.816], [3.026, 7.718, 6.242], [3.56, 8.41, 1.726], [0.78, 6.062, 0.899]], "W": [[9.194, 1.654, 6.406], [1.299, 0.599, 2.489], [5.843, 5.517, 6.294], [9.084, 3.586, 3.136], [5.334, 9.164, 9.228]], "Zn": [[6.039, 8.187, 3.94], [8.307, 8.946, 9.842], [4.591, 5.448, 9.939], [0.93, 10.168, 5.736], [4.394, 2.269, 2.873], [3.062, 0.785, 8.407], [2.665, 3.13, 0.557], [6.111, 10.579, 1.444], [4.259, 10.204, 4.493], [7.836, 8.532, 6.637], [0.093, 8.945, 0.196]]}}, "structure_relaxed_by_dft": {"cubic_cell_side_angstrom": 10.838, "positions_angstrom": {"O": [[1.268, 0.849, 4.283], [4.116, 1.187, 4.417], [7.218, 6.473, 7.018], [9.81, 5.001, 1.263], [2.334, 10.021, 2.276], [10.0, 0.611, 7.617], [7.709, 4.913, 2.672], [1.925, 3.48, 4.404], [0.749, 4.279, 10.372], [2.125, 0.378, 6.703], [6.403, 1.924, 9.597], [10.364, 2.999, 6.288], [4.321, 1.709, 7.18], [8.2, 7.126, 10.626], [6.469, 9.29, 7.849], [9.556, 2.06, 10.137], [4.96, 9.505, 2.655], [10.238, 2.2, 2.597], [5.415, 1.585, 1.442], [9.0, 8.148, 8.116], [4.018, 8.532, 10.642], [5.824, 3.741, 6.027], [3.718, 3.465, 9.8], [4.463, 4.145, 3.409], [9.508, 10.321, 10.492], [4.474, 10.713, 9.268], [1.618, 1.942, 9.093], [10.19, 9.14, 5.301], [3.751, 8.497, 8.07], [10.443, 10.393, 2.589], [7.641, 4.407, 10.445], [0.539, 0.876, 0.73], [10.372, 6.275, 5.892], [1.856, 8.62, 4.801], [4.253, 6.106, 6.789], [2.209, 6.004, 5.248], [7.624, 2.066, 7.139], [7.301, 9.227, 4.928], [0.377, 7.095, 9.809], [9.096, 7.618, 3.542], [0.699, 5.056, 7.755], [6.549, 9.611, 10.576], [8.266, 2.9, 4.521], [6.625, 7.268, 2.189], [10.29, 7.625, 1.35], [2.284, 4.784, 1.484], [5.723, 7.111, 9.425], [9.092, 0.596, 4.988], [9.186, 5.276, 8.639], [1.942, 7.741, 0.752], [8.066, 2.54, 1.531], [5.942, 4.677, 8.34], [7.913, 10.559, 2.218], [1.274, 9.805, 9.667], [2.517, 1.929, 2.031], [5.337, 4.651, 0.803], [2.842, 5.971, 9.379], [1.374, 7.848, 7.472], [4.562, 8.549, 5.28], [6.02, 6.138, 4.594], [3.969, 6.714, 2.745], [1.045, 6.386, 2.984], [2.384, 3.542, 6.86], [10.308, 4.509, 3.993]], "Sn": [[9.286, 0.886, 1.22], [8.885, 9.71, 3.819], [6.415, 2.969, 0.397], [2.287, 7.951, 9.408], [5.82, 2.685, 7.904], [10.482, 6.79, 7.923], [0.146, 0.674, 9.48], [5.697, 5.522, 2.587], [2.661, 5.162, 3.412], [0.166, 7.478, 4.404], [8.548, 6.732, 1.741], [9.601, 4.041, 10.245], [2.833, 1.979, 5.705], [2.086, 4.077, 8.796], [7.376, 6.033, 9.139], [0.801, 4.552, 5.808], [3.022, 7.714, 6.24], [3.549, 8.417, 1.726], [0.781, 6.061, 0.896]], "W": [[9.182, 1.667, 6.384], [1.297, 0.617, 2.492], [5.836, 5.51, 6.284], [9.072, 3.581, 3.133], [5.337, 9.152, 9.223]], "Zn": [[6.033, 8.177, 3.931], [8.321, 8.926, 9.849], [4.586, 5.46, 9.928], [0.922, 10.156, 5.729], [4.405, 2.261, 2.884], [3.054, 0.762, 8.425], [2.7, 3.137, 0.56], [6.101, 10.571, 1.432], [4.275, 10.198, 4.501], [7.813, 8.523, 6.627], [0.115, 8.959, 0.227]]}}, "run_times": ["melt and quench on the learned potential PET-MAD-S 1.6 (with VASP's single points, to correct its pressure), 6 runs (99 to 103 atoms): 2,070 to 4,877 s each on 16 vCPUs (AMD EPYC, Intel Xeon).", "r²SCAN+rVV10 relaxation in VASP, 6 runs (99 to 103 atoms): 670 to 4,078 s each on 16 vCPUs (AMD EPYC, Intel Xeon).", "r²SCAN response to a field in VASP, 4 runs (99 to 103 atoms): 2,185 to 3,008 s each on 16 vCPUs (AMD EPYC).", "r²SCAN+rVV10 force constants in VASP, 4 runs (99 to 103 atoms): 1,493 to 2,936 s each on 16 vCPUs (AMD EPYC, Intel Xeon).", "r²SCAN+rVV10 elastic constants in VASP, 5 runs (99 to 103 atoms): 2,413 to 4,749 s each on 16 vCPUs (AMD EPYC, Intel Xeon).", "HSE06 levels in VASP, 4 runs (99 to 103 atoms): 250 to 460 s each on 16 vCPUs (AMD EPYC).", "r²SCAN optical spectrum in VASP, 4 runs (99 to 103 atoms): 1,392 to 2,723 s each on 16 vCPUs (AMD EPYC).", "r²SCAN+rVV10 elastic constants in VASP, with no result: 2,837 s on 16 vCPUs (Intel Xeon)."]}